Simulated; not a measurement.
{"title": "SiCl₂(g) + H* → SiHCl₂*, at a surface Si atom on H-covered Si(110)", "sort": "insertion in a surface bond", "process": "epitaxy on Si from the vapour, or its doping, pretreatment or contamination", "equation": "SiCl₂(g) + H* → SiHCl₂*", "surface": "H-covered Si(110): unreconstructed. Each dangling bond bears H. The site is a surface Si atom. In the equation, * marks a group on the surface.", "molecules": ["dichlorosilylene"], "series": [{"series": "insertion in a surface bond, as the reaction changes (crystal: Si; face: (110); cover of the other sites: H; at a surface Si atom)", "what_changes": "the reaction", "here": "SiCl₂(g) + H* → SiHCl₂*"}, {"series": "insertion in a surface bond, as the face changes (reaction: SiCl₂(g) + H* → SiHCl₂*; crystal: Si; cover of the other sites: H)", "what_changes": "the face", "here": "(110), at a surface Si atom"}, {"series": "insertion in a surface bond, as the crystal changes (reaction: SiCl₂(g) + H* → SiHCl₂*; face: (110); cover of the other sites: H)", "what_changes": "the crystal", "here": "Si, at a surface Si atom"}], "method": {"slab": "The slab has 5 atomic layers, and was built at the bulk's r²SCAN+rVV10 lattice constants. Its lowest layer is held, as is the underside's ending of H. The top's reconstruction and cover were chosen, and weren't tested against others. For this record DFT relaxed all but the 24 held atoms of the slab's 84 (Si₆₀H₂₄), in a periodic cell of 11.53 by 10.87 Å at 90° (1.25 nm²) that is 25 Å high.", "dft": "Plane-wave PAW DFT in our DFT code, with a cutoff of 510 eV (around which the plane waves fade out), a 2×2 mesh of k-points shifted from Γ by 0.5 and 0.5 of a step, Gaussian smearing of 0.02 eV and a dipole correction. Each gas is one molecule in a box, at the same cutoff. Structures were converged on r²SCAN+rVV10's own forces, to 0.03 eV/Å unless a doubt says otherwise, by our optimiser, in which a learned potential only chooses the next point. Each energy is then a single point with a search for lower electronic states, magnetic ones included. The values in HSE06-D3(BJ), rev-vdW-DF2, RPBE and ωB97M-V are such single points on r²SCAN+rVV10's structures, and not those methods' own minima or saddles. RPBE has no dispersion term, so can put a state that dispersion binds, as it does a large adsorbed molecule, far too high. The values on a finer k-mesh are single points on the same structures. VASP 6.6.1 repeated r²SCAN+rVV10's single points, with its own PAW datasets and a cutoff of 600 eV.", "search": "Paths were searched with the potential PET-MAD (PET-MAD-S 1.6, learned from r²SCAN without spin), with D3(BJ) added. From 1 choice of reacting atoms it relaxed 103 poses with the bonds half made, tried to climb from 10 of them to saddles, and drove the bonds from 10 other starts, and found 18 paths, repeats included. 3 of the lowest paths were then tried in DFT. The record gives one that runs downhill from the gas if there is one, and otherwise the lowest, preferring those without side reactions. Each saddle has a negative curvature in DFT, and was followed down on both sides. A lower path, or another reaction altogether, may exist. Any barrier between the gas and the path's start wasn't searched for in DFT.", "clusters": "A value “on a cluster” is the slab's in ωB97M-V, plus the named method's less ωB97M-V's on H10Cl2Si5, which is cut from each structure around the reacting atoms, with H on its 7 cut bonds. A gas is its own cluster. Those runs are our DFT code's, all-electron and scalar-relativistic, with the functionals in x2c-TZVPPall with added diffuse functions, and with no counterpoise correction. CCSD(T) is on restricted Hartree–Fock orbitals, with a frozen core and frozen natural orbitals, in x2c-TZVPPall, and MP2 adds the step to x2c-QZVPPall with diffuse functions, without extrapolating. Whatever the cluster leaves out, such as most of a molecule's binding by dispersion, stays the hybrid's. As a test of the cut, the change from r²SCAN+rVV10 to ωB97M-V in the barrier differs by 0.02 eV between cluster and slab, or 4% of that value.", "zero_point_terms": "They are harmonic, from the vibrations of 10 atoms at and around the reacting bonds, with all the others held. Each is for r²SCAN+rVV10's own states, and needn't suit a method whose value is between others.", "warnings": "The optimiser's points go through the program's interface for dynamics, which can warn of a trajectory's energy whenever the search jumps to an unrelated structure. A real change of electronic state at a given structure shows against its single point, and is then listed as a doubt."}, "known_errors": ["This sort of step hasn't been checked against measurements. Where 17 of our saddles' energies from the gas were set against experiments, mostly for small molecules on silicon and metals, r²SCAN+rVV10 was off by 0.38 eV on average (70% of their mean size), and too low in 16. On the same structures the error was 0.30 eV (55%) in rev-vdW-DF2, 0.28 eV (51%) in RPBE.", "In 94 random steps of this kind, a second search with two to four times the tries found a path more than 0.1 eV lower, or one with no barrier, in 6, where barriers averaged 1.0 eV. Six slower ones hadn't ended, and neither search can find a mechanism that wasn't among its routes.", "On our structures, mostly of non-metals, VASP's single points repeated 133 of r²SCAN+rVV10's barriers to 0.008 eV on average (1% of their mean size), and 159 reaction energies to 0.012 eV (1%). A finer k-mesh moved such values by under 0.01 eV on average (under 1%), and by 0.17 eV at most.", "Energies are electronic ones, extrapolated to no smearing, with no zero-point, thermal or entropy terms and no spin–orbit coupling. They hold for this slab and coverage, and the slab's size wasn't varied for this case."], "reacting_bonds": {"site_and_mechanism": "the Si atom enters the Si–H bond", "bonds_to_form": ["Si85–Si5", "Si85–H83"], "bonds_to_break": ["Si5–H83"]}, "outcome": "One saddle was found on the path.", "values": [{"quantity": "barrier", "definition": "The energy of the saddle less that of the adsorbed complex. The path itself starts 0.11 eV above the latter, and no barrier between those two was calculated.", "eV": {"r²SCAN+rVV10": 0.57, "CCSD(T) on a cluster": 0.72, "HSE06-D3(BJ)": 0.61, "rev-vdW-DF2": 0.7, "RPBE": 0.73, "ωB97M-V": 0.8, "r²SCAN+rVV10 on a finer k-mesh": 0.57, "r²SCAN+rVV10 in VASP": 0.57}, "agreement": "The slab's 4 methods with dispersion span 0.23 eV, or 40% of r²SCAN+rVV10's value.", "zero_point_term_to_add_eV": {"r²SCAN+rVV10": -0.01}}, {"quantity": "saddle's energy from the gas", "definition": "The energy of the saddle less that of the reactants apart. It's negative where the saddle lies below the gas's level.", "eV": {"r²SCAN+rVV10": 0.05, "CCSD(T) on a cluster": 0.35, "HSE06-D3(BJ)": -0.05, "rev-vdW-DF2": 0.21, "RPBE": 0.81, "ωB97M-V": 0.42, "r²SCAN+rVV10 on a finer k-mesh": 0.05, "r²SCAN+rVV10 in VASP": 0.04}, "agreement": "The slab's 4 methods with dispersion disagree on the sign, and span 0.47 eV. RPBE, without dispersion, has the same sign as r²SCAN+rVV10.", "zero_point_term_to_add_eV": {"r²SCAN+rVV10": 0.0}}, {"quantity": "reverse barrier", "definition": "The energy of the saddle less that of the path's end.", "eV": {"r²SCAN+rVV10": 1.97, "CCSD(T) on a cluster": 2.17, "HSE06-D3(BJ)": 2.0, "rev-vdW-DF2": 1.82, "RPBE": 1.81, "ωB97M-V": 2.12, "r²SCAN+rVV10 on a finer k-mesh": 1.97, "r²SCAN+rVV10 in VASP": 1.98}, "agreement": "The slab's 4 methods with dispersion span 0.30 eV, or 15% of r²SCAN+rVV10's value.", "zero_point_term_to_add_eV": {"r²SCAN+rVV10": -0.08}}, {"quantity": "largest rise", "definition": "Each method's own largest rise from one state to a later one, between the reactants and the products, among the states that it calculated. In r²SCAN+rVV10 it's from the adsorbed complex to the saddle.", "eV": {"r²SCAN+rVV10": 0.57, "CCSD(T) on a cluster": 0.72, "HSE06-D3(BJ)": 0.61, "rev-vdW-DF2": 0.7, "RPBE": 0.81, "ωB97M-V": 0.8, "r²SCAN+rVV10 on a finer k-mesh": 0.57, "r²SCAN+rVV10 in VASP": 0.57}, "agreement": "The slab's 4 methods with dispersion span 0.23 eV, or 40% of r²SCAN+rVV10's value.", "zero_point_term_to_add_eV": {"r²SCAN+rVV10": -0.01}}, {"quantity": "adsorption energy", "definition": "The energy of the adsorbed complex less that of the reactants apart. It's negative where the gas binds, before it reacts. Only places near the reacting sites were searched.", "eV": {"r²SCAN+rVV10": -0.52, "CCSD(T) on a cluster": -0.37, "HSE06-D3(BJ)": -0.65, "rev-vdW-DF2": -0.49, "RPBE": 0.08, "ωB97M-V": -0.38, "r²SCAN+rVV10 on a finer k-mesh": -0.52, "r²SCAN+rVV10 in VASP": -0.53}, "agreement": "The slab's 4 methods with dispersion agree on the sign, and span 0.27 eV, or 52% of r²SCAN+rVV10's value. RPBE, without dispersion, has the opposite sign to r²SCAN+rVV10.", "zero_point_term_to_add_eV": {"r²SCAN+rVV10": 0.01}}, {"quantity": "reaction energy", "definition": "The energy of the path's end less that of the reactants apart. It's negative where the step releases energy. The product is the minimum in which this path ends, and may not be the lowest.", "eV": {"r²SCAN+rVV10": -1.92, "CCSD(T) on a cluster": -1.83, "HSE06-D3(BJ)": -2.05, "rev-vdW-DF2": -1.61, "RPBE": -1.0, "ωB97M-V": -1.7, "r²SCAN+rVV10 on a finer k-mesh": -1.92, "r²SCAN+rVV10 in VASP": -1.93}, "agreement": "The slab's 4 methods with dispersion agree on the sign, and span 0.44 eV, or 23% of r²SCAN+rVV10's value. RPBE, without dispersion, has the same sign as r²SCAN+rVV10.", "zero_point_term_to_add_eV": {"r²SCAN+rVV10": 0.08}}], "rate_constants": {"about": "log₁₀ of rates in s⁻¹ over one saddle at one site, by harmonic transition-state theory. Each takes its method's energies, and r²SCAN+rVV10's quantum vibrations of the atoms that the zero-point terms cover, with those under 50 cm⁻¹ raised to that. The spread is that of the methods with dispersion. It isn't the whole error, since tunnelling, other paths, anharmonic motion and the other atoms' entropy are left out. None is given where a barrier is too low for the theory, or from a molecule that the method binds by under 3kT. They haven't been checked against measurements, and aren't rates of growth or etching.", "tables": [{"of": "From the gas over the saddle. It's for a free site and an ideal gas at 1 Torr, and holds while adsorbed molecules mostly desorb again. None is given where they would mostly fill the site.", "rates": [{"celsius": 400, "log10_per_second": {"r²SCAN+rVV10": 0.4, "CCSD(T) on a cluster": -1.8, "HSE06-D3(BJ)": 1.2, "rev-vdW-DF2": -0.7, "RPBE": -5.2, "ωB97M-V": -2.3}, "spread_in_decades": 3.5}, {"celsius": 600, "log10_per_second": {"r²SCAN+rVV10": 0.7, "CCSD(T) on a cluster": -1.0, "HSE06-D3(BJ)": 1.3, "rev-vdW-DF2": -0.2, "RPBE": -3.7, "ωB97M-V": -1.4}, "spread_in_decades": 2.7}, {"celsius": 800, "log10_per_second": {"r²SCAN+rVV10": 0.9, "CCSD(T) on a cluster": -0.5, "HSE06-D3(BJ)": 1.4, "rev-vdW-DF2": 0.2, "RPBE": -2.6, "ωB97M-V": -0.8}, "spread_in_decades": 2.2}, {"celsius": 1000, "log10_per_second": {"r²SCAN+rVV10": 1.1, "CCSD(T) on a cluster": -0.1, "HSE06-D3(BJ)": 1.5, "rev-vdW-DF2": 0.5, "RPBE": -1.9, "ωB97M-V": -0.3}, "spread_in_decades": 1.8}]}, {"of": "From the adsorbed complex over the saddle. The molecule can desorb instead, so this doesn't rank gases by how readily they react.", "rates": [{"celsius": 400, "log10_per_second": {"r²SCAN+rVV10": 8.0, "CCSD(T) on a cluster": 6.9, "HSE06-D3(BJ)": 7.8, "rev-vdW-DF2": 7.1, "RPBE": null, "ωB97M-V": 6.3}, "spread_in_decades": 1.7}, {"celsius": 600, "log10_per_second": {"r²SCAN+rVV10": 9.0, "CCSD(T) on a cluster": 8.1, "HSE06-D3(BJ)": 8.8, "rev-vdW-DF2": 8.3, "RPBE": null, "ωB97M-V": 7.7}, "spread_in_decades": 1.3}, {"celsius": 800, "log10_per_second": {"r²SCAN+rVV10": 9.6, "CCSD(T) on a cluster": 8.9, "HSE06-D3(BJ)": 9.5, "rev-vdW-DF2": 9.0, "RPBE": null, "ωB97M-V": 8.5}, "spread_in_decades": 1.1}, {"celsius": 1000, "log10_per_second": {"r²SCAN+rVV10": 10.0, "CCSD(T) on a cluster": 9.4, "HSE06-D3(BJ)": 9.9, "rev-vdW-DF2": 9.5, "RPBE": null, "ωB97M-V": 9.1}, "spread_in_decades": 0.9}]}, {"of": "Backwards from the path's end over the saddle.", "rates": [{"celsius": 400, "log10_per_second": {"r²SCAN+rVV10": -1.2, "CCSD(T) on a cluster": -2.7, "HSE06-D3(BJ)": -1.4, "rev-vdW-DF2": -0.1, "RPBE": 0.0, "ωB97M-V": -2.3}, "spread_in_decades": 2.6}, {"celsius": 600, "log10_per_second": {"r²SCAN+rVV10": 2.1, "CCSD(T) on a cluster": 0.9, "HSE06-D3(BJ)": 1.9, "rev-vdW-DF2": 3.0, "RPBE": 3.0, "ωB97M-V": 1.3}, "spread_in_decades": 2.1}, {"celsius": 800, "log10_per_second": {"r²SCAN+rVV10": 4.2, "CCSD(T) on a cluster": 3.2, "HSE06-D3(BJ)": 4.0, "rev-vdW-DF2": 4.9, "RPBE": 4.9, "ωB97M-V": 3.5}, "spread_in_decades": 1.7}, {"celsius": 1000, "log10_per_second": {"r²SCAN+rVV10": 5.6, "CCSD(T) on a cluster": 4.8, "HSE06-D3(BJ)": 5.5, "rev-vdW-DF2": 6.2, "RPBE": 6.3, "ωB97M-V": 5.0}, "spread_in_decades": 1.4}]}]}, "states": {"about": "All of these are r²SCAN+rVV10's, unless a key names another method. An atom's number is its place in the cell, and a bonded neighbour is any atom within about 1.3 times the sum of the covalent radii, which at a saddle can be a mere contact. Energies count from the surface before the step, with any arriving gas far away. An imaginary wavenumber is from DFT's curvature along a direction that the optimiser's model gave, so its size is a lower limit. Stiff vibrations are the harmonic ones above 1300 cm⁻¹, of the atoms around the reacting bonds alone. Bader's charges are left out where their basins were doubtful, and on a slab with covalent bonds between like atoms, where their signs can mislead. Löwdin's are on another scale, and are too positive by the electrons that their orbitals miss, as their mean shows. A slab's gap and edges are those of the whole thin slab at its k-points, surface states and underside included, so they aren't the material's own. Those points omit Γ, so they can overstate even the slab's gap, and serve only to compare states. Where a molecule has no bound empty level, its LUMO is a state of its box. The dipole is the whole cell's, and is positive where its positive end is on top.", "in_order": [{"state": "the surface before the step", "is": "a minimum", "lengths_Å": {"Si5–H83": 1.5}, "stiff_vibrations_per_cm": [2146, 2147, 2152], "bonded_neighbours_Å": {"Si5": "H83 1.50, Si2 2.34, Si3 2.34, Si17 2.35", "H83": "Si5 1.50"}, "loewdin_charges_e": {"Si5": 0.14, "H83": -0.05, "mean of all atoms": 0.04}, "gap_eV": {"r²SCAN+rVV10": 2.07, "HSE06-D3(BJ)": 2.5}, "band_edges_from_the_vacuum_eV": {"r²SCAN+rVV10": {"highest_filled": -5.29, "lowest_empty": -3.23}, "HSE06-D3(BJ)": {"highest_filled": -5.52, "lowest_empty": -3.02}}, "dipole_e_Å": 0.0}, {"state": "the arriving gas", "is": "a molecule of SiCl₂", "bonded_neighbours_Å": {"Si85": "Cl86 2.08, Cl87 2.08"}, "loewdin_charges_e": {"Si85": 0.6, "mean of all atoms": 0.06}, "homo_lumo_gap_eV": {"r²SCAN+rVV10": 3.3, "HSE06-D3(BJ)": 4.12}}, {"state": "the adsorbed complex", "is": "a minimum off the path, the lowest that was found with the gas whole, which may lie at another site", "energy_eV": -0.52, "lengths_Å": {"Si85–H83": 1.87, "Si85–Si5": 3.35}, "stiff_vibrations_per_cm": [1655, 2172, 2173], "bonded_neighbours_Å": {"Si5": "H83 1.57, Si2 2.34, Si3 2.34, Si17 2.34", "H83": "Si5 1.57, Si85 1.87", "Si85": "H83 1.87, Cl86 2.11, Cl87 2.11"}, "loewdin_charges_e": {"Si5": 0.21, "H83": -0.1, "Si85": 0.54, "mean of all atoms": 0.04}, "gap_eV": {"r²SCAN+rVV10": 2.04, "HSE06-D3(BJ)": 2.48}, "dipole_e_Å": -0.35}, {"state": "the path's start", "is": "a minimum", "energy_eV": -0.41, "lengths_Å": {"Si85–Si5": 3.05, "Si85–H83": 2.11, "Si5–H83": 1.52}}, {"state": "the saddle", "is": "a saddle", "energy_eV": 0.05, "lengths_Å": {"Si85–Si5": 2.35, "Si85–H83": 1.67, "Si5–H83": 1.86}, "angles_deg": {"H83–Si5–Si85": 45, "Si5–H83–Si85": 83}, "imaginary_wavenumber_per_cm": 380, "stiff_vibrations_per_cm": [1495, 2161, 2162], "bonded_neighbours_Å": {"Si5": "H83 1.86, Si3 2.34, Si2 2.34, Si85 2.35, Si17 2.40", "H83": "Si85 1.67, Si5 1.86", "Si85": "H83 1.67, Cl86 2.07, Cl87 2.07, Si5 2.35"}, "loewdin_charges_e": {"Si5": 0.19, "H83": -0.06, "Si85": 0.55, "mean of all atoms": 0.04}, "gap_eV": {"r²SCAN+rVV10": 1.81, "HSE06-D3(BJ)": 2.27}, "dipole_e_Å": -0.24}, {"state": "the path's end", "is": "a minimum", "energy_eV": -1.92, "lengths_Å": {"Si85–Si5": 2.37, "Si85–H83": 1.48, "Si5–H83": 3.33}, "stiff_vibrations_per_cm": [2160, 2161, 2248], "bonded_neighbours_Å": {"Si5": "Si2 2.35, Si3 2.35, Si17 2.37, Si85 2.37", "H83": "Si85 1.48", "Si85": "H83 1.48, Cl87 2.06, Cl86 2.06, Si5 2.37"}, "loewdin_charges_e": {"Si5": -0.04, "H83": -0.09, "Si85": 0.79, "mean of all atoms": 0.04}, "gap_eV": {"r²SCAN+rVV10": 2.05, "HSE06-D3(BJ)": 2.49}, "dipole_e_Å": -0.21}]}, "structures": {"about": "Positions in Å of the reacting groups and the atoms that hold them, with the vacuum along +z. The slab is periodic in its plane, so two bonded atoms may be printed a cell apart. The minima and saddles are r²SCAN+rVV10's.", "the path's start": "Si2 3.82 1.36 14.89; Si3 7.71 1.36 14.89; Si5 5.77 2.67 14.84; Si17 5.77 4.09 12.95; H83 5.77 3.64 16.01; Si85 5.77 2.65 17.89; Cl86 7.40 3.88 18.39; Cl87 4.14 3.89 18.39", "the saddle": "Si2 3.80 1.35 14.89; Si3 7.72 1.34 14.89; Si5 5.77 2.63 14.92; Si17 5.76 4.06 13.00; H83 5.76 4.22 15.89; Si85 5.76 3.20 17.20; Cl86 7.42 4.01 18.13; Cl87 4.08 3.98 18.12", "the path's end": "Si2 3.83 1.36 14.88; Si3 7.70 1.36 14.89; Si5 5.77 2.69 14.92; Si17 5.77 4.09 13.01; H83 5.76 5.21 17.10; Si85 5.76 3.74 17.05; Cl86 7.42 3.13 18.11; Cl87 4.11 3.13 18.10"}, "run_times": ["relaxations with the learned potential PET-MAD and D3(BJ) (84 atoms): 15 s on 8 vCPUs (Intel Xeon).", "search for the step's paths with the learned potential PET-MAD and D3(BJ) (87 atoms): 1,320 s on 16 vCPUs (AMD EPYC).", "r²SCAN+rVV10 relaxation in our DFT code, with the learned potential PET-MAD choosing the steps, 4 runs (84 to 87 atoms): 29 to 54 s each on 16 vCPUs (AMD EPYC).", "r²SCAN+rVV10 single point in our DFT code, with a search for lower electronic states, 8 runs (84 to 87 atoms): 43 to 156 s each on 16 vCPUs (AMD EPYC, Intel Xeon).", "r²SCAN+rVV10 relaxation of a molecule in our DFT code, with the learned potential PET-MAD choosing the steps (3 atoms): 15 s on 8 vCPUs (AMD EPYC).", "r²SCAN+rVV10 single point of a molecule in our DFT code, with a search for lower electronic states, 2 runs (3 atoms): 24 to 34 s each on 8 vCPUs (AMD EPYC).", "r²SCAN+rVV10 search for saddles and their ends in our DFT code, with the learned potential PET-MAD choosing the steps (87 atoms): 503 s on 16 vCPUs (AMD EPYC).", "rev-vdW-DF2 single point of a molecule in our DFT code, with a search for lower electronic states (3 atoms): 11 s on 8 vCPUs (AMD EPYC).", "RPBE single point of a molecule in our DFT code, with a search for lower electronic states (3 atoms): 6 s on 8 vCPUs (AMD EPYC).", "HSE06-D3(BJ) single point of a molecule in our DFT code, with a search for lower electronic states (3 atoms): 16 s on 8 vCPUs (AMD EPYC).", "ωB97M-V single point of a molecule in our DFT code, with a search for lower electronic states (3 atoms): 31 s on 8 vCPUs (AMD EPYC).", "rev-vdW-DF2 single point in our DFT code, with a search for lower electronic states (84 atoms): 37 s on 16 vCPUs (AMD EPYC).", "RPBE single point in our DFT code, with a search for lower electronic states (84 atoms): 26 s on 16 vCPUs (AMD EPYC).", "HSE06-D3(BJ) single point in our DFT code, with a search for lower electronic states (84 atoms): 14 s on one H200.", "ωB97M-V single point in our DFT code, with a search for lower electronic states (84 atoms): 33 s on one H200.", "rev-vdW-DF2 single points on 3 structures in our DFT code, with a search for lower electronic states (87 atoms): 132 s on 16 vCPUs (AMD EPYC).", "RPBE single points on 3 structures in our DFT code, with a search for lower electronic states (87 atoms): 127 s on 16 vCPUs (AMD EPYC).", "HSE06-D3(BJ) single points on 3 structures in our DFT code, with a search for lower electronic states (87 atoms): 54 s on one H200.", "ωB97M-V single points on 3 structures in our DFT code, with a search for lower electronic states (87 atoms): 109 s on one H200.", "r²SCAN+rVV10 single points on 3 structures in our DFT code, with a search for lower electronic states (87 atoms): 519 s on 16 vCPUs (AMD EPYC).", "r²SCAN+rVV10 force constants by finite differences in our DFT code, 4 runs (84 to 87 atoms): 274 to 524 s each on 16 vCPUs (AMD EPYC).", "r²SCAN+rVV10 force constants by finite differences in our DFT code (3 atoms): 42 s on 8 vCPUs (AMD EPYC).", "single points of a molecule or a capped cluster in HSE06-D3(BJ), ωB97M-V, r²SCAN+rVV10, in a triple-zeta basis, in our DFT code, 5 runs (3 to 17 atoms): 6 to 16 s each on 8 vCPUs (AMD EPYC, Intel Xeon).", "CCSD(T) of a molecule or a capped cluster in a triple-zeta basis, with MP2 in a quadruple-zeta one, in our DFT code, 2 runs (3 to 14 atoms): 19 to 60 s each on 8 vCPUs (AMD EPYC, Intel Xeon).", "CCSD(T) of a molecule or a capped cluster in a triple-zeta basis, with MP2 in a quadruple-zeta one, in our DFT code, 3 runs (17 atoms): 75 to 87 s each on 16 vCPUs (AMD EPYC)."]}